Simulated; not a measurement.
{"formula": "BaBiSe2F", "space_group": "P4/nmm", "property": "phonon spectrum", "method": {"name": "harmonic phonons by finite displacements in r²SCAN+rVV10", "program": "Our DFT code for the forces and phonopy 4.13 for the interpolation, with our own scripts for the force constants and sums", "known_error": "In our tests of r²SCAN, 11 of 136 crystals with a measured structure had an imaginary mode, and in 7 crystals whose lowest mode was at 20i to 73i cm⁻¹, VASP's lay within 9 cm⁻¹ of it."}, "notes": ["The force constants are from frozen waves at 6 distinct wavevectors, on a superlattice that is at least 8 Å across.", "The LO–TO splitting is from Born charges and ε∞ found by perturbation theory in our DFT code with r²SCAN.", "The optical frequencies at Γ are without the shift of the longitudinal modes.", "The zone's boundary is listed only where a wave doubles the cell.", "The dispersion's lines are in the reciprocal axes of the conventional cell, and run from Γ up to the wave that doubles the primitive cell. A point with * is interpolated, which is least sure for the lowest branches, and can make a real mode imaginary. At ζ = 0 the longitudinal modes have their shift for that direction. On a superlattice under 10 Å across, a low mode with * can be off by half or more, as one was in our test of HfVGe.", "A negative frequency is an imaginary one.", "The vibrations are calculated without spin–orbit coupling, which can shift them with such heavy atoms.", "The remaining notes are on the crystal's structure and ground state.", "The ground state's two gaps alone don't show whether spin–orbit coupling has inverted the bands.", "Without spin–orbit coupling, the gap in r²SCAN+rVV10 of a compound of Pb, Bi or Po can be far wider than the real one, as it is in PbTe and Bi₂Te₃.", "With spin–orbit coupling a gap in r²SCAN+rVV10 is usually too narrow, unless the bands are inverted, so it needn't be nearer the real one than the gap without."], "caution": "Some of these results are doubtful; see the notes after them.", "structure": {"origin_choice": 2, "cell": {"a": 4.263, "c": 14.737}, "sites": [["Ba", "2c", 0.25, 0.25, 0.1048], ["Bi", "2c", 0.25, 0.25, 0.6254], ["Se", "2c", 0.25, 0.25, 0.3952], ["Se", "2c", 0.25, 0.25, 0.8023], ["F", "2a", 0.75, 0.25, 0]], "relaxed_in": "r²SCAN+rVV10", "starting_structure": "a calculated one, made by putting other elements into a structure from the Materials Project or the Crystallography Open Database and relaxing it with the learned potential PET-OMat"}, "values": {"has_imaginary_modes": true, "most_imaginary_frequency_cm-1": -77, "most_imaginary_at": "Z", "highest_frequency_cm-1": 352, "optical_frequencies_at_gamma_cm-1": [-77, -77, -69, -69, 30, 30, 35, 35, 53, 57, 63, 63, 79, 97, 119, 119, 129, 129, 132, 196, 208, 208, 216, 233, 260, 260, 303], "highest_longitudinal_frequency_at_gamma_cm-1": 352, "frequencies_at_zone_boundary_cm-1": {"Z": [-77, -77, -69, -69, 17, 17, 21, 21, 33, 33, 37, 37, 63, 63, 71, 84, 97, 120, 120, 129, 129, 134, 208, 208, 216, 233, 236, 260, 260, 352], "M": [-46, -46, -43, -43, 49, 49, 63, 63, 71, 71, 72, 72, 80, 80, 81, 81, 99, 99, 136, 136, 156, 156, 190, 190, 203, 203, 223, 223, 295, 295], "A": [-46, -46, -43, -43, 49, 49, 64, 64, 70, 70, 75, 75, 79, 79, 80, 80, 99, 99, 136, 136, 156, 156, 190, 190, 202, 202, 223, 223, 295, 295], "X": [44, 44, 48, 48, 68, 68, 78, 78, 87, 87, 101, 101, 102, 102, 122, 122, 126, 126, 134, 134, 149, 149, 200, 200, 230, 230, 235, 235, 263, 263], "R": [48, 48, 52, 52, 55, 55, 82, 82, 87, 87, 102, 102, 103, 103, 122, 122, 125, 125, 134, 134, 149, 149, 200, 200, 230, 230, 235, 235, 263, 263]}, "dispersion_cm-1": {"(ζ, 0, 0)": {"ζ = 0": [-77, -69, -69, 0, 0, 0, 30, 30, 34, 35, 53, 57, 63, 63, 79, 97, 107, 119, 129, 129, 131, 132, 196, 208, 216, 221, 233, 260, 260, 303], "ζ = 1/4*": [-16, -13, 13, 40, 49, 53, 63, 66, 68, 73, 75, 77, 83, 84, 101, 104, 115, 120, 122, 134, 142, 157, 174, 211, 216, 230, 230, 250, 253, 262], "ζ = 1/2": [44, 44, 48, 48, 68, 68, 78, 78, 87, 87, 101, 101, 102, 102, 122, 122, 126, 126, 134, 134, 149, 149, 200, 200, 230, 230, 235, 235, 263, 263]}, "(ζ, ζ, 0)": {"ζ = 0": [-77, -69, -69, 0, 0, 0, 30, 30, 34, 35, 53, 57, 63, 63, 79, 97, 107, 119, 129, 129, 131, 132, 196, 208, 216, 221, 233, 260, 260, 303], "ζ = 1/4*": [-19, -4, 31, 46, 54, 56, 58, 58, 71, 75, 75, 77, 84, 89, 113, 114, 116, 125, 129, 138, 142, 154, 178, 200, 205, 218, 229, 245, 264, 279], "ζ = 1/2": [-46, -46, -43, -43, 49, 49, 63, 63, 71, 71, 72, 72, 80, 80, 81, 81, 99, 99, 136, 136, 156, 156, 190, 190, 203, 203, 223, 223, 295, 295]}, "(0, 0, ζ)": {"ζ = 0": [-77, -77, -69, -69, 0, 0, 0, 30, 30, 35, 35, 57, 63, 63, 65, 79, 102, 119, 119, 129, 129, 132, 208, 208, 216, 233, 236, 260, 260, 352], "ζ = 1/4*": [-77, -77, -69, -69, 10, 10, 17, 26, 26, 36, 36, 48, 63, 63, 70, 81, 100, 119, 119, 129, 129, 133, 208, 208, 216, 233, 236, 260, 260, 352], "ζ = 7/24*": [-77, -77, -69, -69, 11, 11, 20, 25, 25, 37, 37, 46, 63, 63, 70, 82, 99, 119, 119, 129, 129, 133, 208, 208, 216, 233, 236, 260, 260, 352], "ζ = 1/2": [-77, -77, -69, -69, 17, 17, 21, 21, 33, 33, 37, 37, 63, 63, 71, 84, 97, 120, 120, 129, 129, 134, 208, 208, 216, 233, 236, 260, 260, 352]}}, "density_of_states": {"bin_width_cm-1": 20, "percent_of_modes": [1, 5, 11, 15, 11, 10, 11, 5, 0, 4, 8, 6, 3, 4, 2, 0, 0], "percent_imaginary": 4.4}, "mean_frequency_cm-1": null, "zero_point_energy_meV_per_atom": null, "vibrational_entropy_J_per_K_mol_atoms": null, "isochoric_heat_capacity_J_per_K_mol_atoms": null}, "ground_state": {"method": "r²SCAN+rVV10", "program": "our DFT code", "energy_above_hull_meV_per_atom": 26, "magnetic_order": "none"}, "notes_on_the_results": {"notes": ["There are imaginary modes at 4 of the 6 wavevectors that were calculated. The lowest calculated mode is 77i cm⁻¹ at Z. It has 70% of its kinetic energy on Se and 30% on Bi, and moves the atoms mostly perpendicular to c. Se moves furthest. So the crystal would distort at 0 K, unless zero-point motion prevents it. Heat can make such a structure stable, which harmonic phonons can't show.", "The sums over the modes don't count as values, since they need every mode to be real. With every imaginary mode, which is 4.4% of all, taken as a real one of the same size, the sums over the zone give a mean frequency of 123 cm⁻¹, a zero-point energy of 22.9 meV per atom, and at 298 K an entropy of 43.6 and a heat capacity of 24.0 J/(K·mol of atoms). The lowest gap in the spectrum runs from 160 to 172 cm⁻¹."]}, "run_times": {"this_property": ["Our DFT code, r²SCAN+rVV10 single point (10 atoms, 256 k-points): 24 s on 4 vCPUs (AMD EPYC).", "Our DFT code, r²SCAN+rVV10 single point, 31 runs: from 17 s (10 atoms, 256 k-points) to 65 s (20 atoms, 128 k-points) on 16 vCPUs, summing to 18 min.", "Our DFT code, r²SCAN DFPT permittivity and Born charges with their ground state (10 atoms, 100 k-points, 588-point k-mesh for the density and further k-points of its own for the field's response): 60 s on 16 vCPUs (AMD EPYC).", "phonopy, phonon spectrum and thermal properties from given force constants (10 atoms): 2 s on 4 vCPUs (Intel Xeon).", "phonopy, phonon density of states from given force constants (10 atoms): 1 s on 4 vCPUs (Intel Xeon).", "phonopy, phonon dispersion from given force constants (10 atoms): 2 s on 4 vCPUs (Intel Xeon).", "Together these used 5.2 vCPU-hours."]}}